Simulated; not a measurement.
{"formula": "PbTiO3", "space_group": "C2/m", "property": "electric field gradients and quadrupole couplings", "method": {"name": "r²SCAN+rVV10", "program": "dft", "known_error": "In our tests on 74 crystals, 83 quadrupole couplings of various elements lay typically 10% from the measured ones, and within 25% four times in five, though small ones can be far off."}, "notes": ["The gradients are for atoms at rest. Vzz is the tensor's principal value of largest size. A coupling is the size of eQVzz/h, for the isotope's tabulated quadrupole moment Q (Stone, IAEA, INDC(NDS)-0833, 2021). A site's number counts its element's sites in the structure's order.", "Spin–orbit coupling is left out, which can move the gradients at and beside Pb. In our tests it moved some heavy elements' by next to nothing, and Bi's in Bi₂Se₃ by over half.", "We haven't compared a gradient at Pb with measurement, so the known error doesn't cover it.", "The remaining notes are on the crystal's structure and ground state.", "The gap in r²SCAN+rVV10 is typically 20 to 30% too narrow, by our tests.", "With spin–orbit coupling a gap in r²SCAN+rVV10 is usually too narrow, so it needn't be nearer the real one than the gap without."], "caution": "The crystal's structure or ground state is in some doubt; see the notes after the results.", "structure": {"cell": {"a": 13.929, "b": 3.514, "c": 6.817, "beta": 113.31}, "sites": [["Pb", "4i", 0.1072, 0, 0.308], ["Ti", "4i", 0.3415, 0, 0.1669], ["O", "4i", 0.1814, 0, 0.9575], ["O", "4i", 0.3224, 0, 0.4108], ["O", "4i", 0.4804, 0, 0.2355]], "relaxed_in": "r²SCAN+rVV10", "starting_structure": "a calculated one from the Alexandria database"}, "values": {"sites": {"Pb": {"Vzz_1e21_V_per_m2": 15.7, "asymmetry": 0.31}, "Ti": {"Vzz_1e21_V_per_m2": -3.46, "asymmetry": 0.71, "Vzz_axis": "towards a neighbouring O", "isotope": "49Ti", "quadrupole_coupling_size_MHz": 20.7, "highest_NQR_line_MHz": 4.2}, "O1": {"Vzz_1e21_V_per_m2": -1.92, "asymmetry": 0.55, "isotope": "17O", "quadrupole_coupling_size_MHz": 1.19, "highest_NQR_line_MHz": 0.338}, "O2": {"Vzz_1e21_V_per_m2": 2.39, "asymmetry": 0.74, "isotope": "17O", "quadrupole_coupling_size_MHz": 1.48, "highest_NQR_line_MHz": 0.408}, "O3": {"Vzz_1e21_V_per_m2": 2.39, "asymmetry": 0.8, "isotope": "17O", "quadrupole_coupling_size_MHz": 1.48, "highest_NQR_line_MHz": 0.405}}}, "ground_state": {"method": "r²SCAN+rVV10", "program": "dft", "energy_above_hull_meV_per_atom": 127, "magnetic_order": "none"}, "notes_on_the_results": {"notes": ["The remaining notes are on the crystal's structure and ground state.", "The crystal lies 127 meV per atom above another structure of this formula, a measured one (COD 2107521) in space group P4mm."]}, "run_times": {"this_property": ["r²SCAN+rVV10 single point with electric field gradients (10 atoms, 288 k-points): 9 s on 16 vCPUs (Intel Xeon)."]}}